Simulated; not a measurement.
{"material": "amorphous SiO₂/largely crystalline HfO₂ with an oxide layer of 75% Tb and 25% Ti", "family": "dipole layers between amorphous silica and largely crystalline hafnia", "design": {"dopant": "Ti", "codopant": "Tb", "share": 75}, "added_cations_1e14_per_cm2": {"Tb": 5.44, "Ti": 1.81}, "method": "Learned potentials made this structure. NEP89 quenched the two films, and PET-MAD relaxed them, and then, with every mass set to 25 u, melted the middle of the stack at 5000 K, held it at 3200 K for 4.5 ps, cooled it to 1400 K in 9 ps and then to 100 K, and relaxed it. r²SCAN in our DFT code at 500 eV (PAW, Γ point, dipole correction) then relaxed it for up to 12 steps, towards 0.12 eV/Å. Atoms tagged 0 stayed where the potentials put them, and those tagged 2 moved as one body. The undoped stacks' and crystalline oxides' values were calculated beforehand in our DFT code, with the same PAW files. A threshold shift is the vacuum step of a blank, which is the same stack with a layer of HfO₂, less this stack's. The learned potential is poor for open 4f shells, so it melted Y in place of Tb, and only the DFT relaxation tells the two apart. There Tb is trivalent, with its 4f electrons held in the core, so their levels are left out of the gap.", "check_against_measurements": "This method missed its check: for six elements, differences between mean shifts were 0.32 V off, where 0.25 was allowed and predicting no change gives 0.44. That supports a large change's direction, and not its size. The other quantities are unchecked. No measured shift was compared for Tb. Measured with Ti alone, in other stacks: about +0.25 V for 1 nm of its oxide (Maeng et al., Applied Physics Letters 96, 082905, 2010).", "limits": "There is no silicon channel, gate metal or fixed charge, and the layer was put at the interface by hand. The potentials have no explicit long-range electrostatics. PET-MAD's energies favour large dipoles more than r²SCAN's do, so it probably exaggerates differences between layers. The slab's free faces can set its gap. The melt's height is fixed by an assumed volume for each oxide, which the added thickness mostly repeats.", "note": "This is one small glass. Its step scatters from glass to glass by 0.6 to 1.2 V, depending on the layer, so only the mean of many is a prediction. A state's shares are as our DFT code divides it among the atoms, and another division would give other shares.", "caution": "Some of these results are doubtful; see the notes after them.", "zero_of_the_shifts": "The blank only adds HfO₂ to HfO₂, which should shift nothing, yet its vacuum step lies 0.26 ± 0.05 V from that of the stack with no layer, for an unknown cause. So the zero of these shifts is unsure by about that much, and those from the blank were mostly more negative than the measured ones. This layer's mean shift is negative from the blank and positive from the stack with no layer, so the calculation doesn't show which way it moves a threshold.", "threshold_shift_of_all_cells_V": {"mean": -0.257, "standard_error": 0.068, "cells": 128, "mean_from_the_stack_with_no_layer": 0.008}, "r2SCAN": {"vacuum_step_hafnia_less_silica_eV": -1.145, "slab_gap_eV": 3.502, "highest_filled_state_shares": {"O": 0.95, "Si": 0.03, "Hf": 0.0, "Ti": 0.0, "Tb": 0.01}, "lowest_empty_state_shares": {"O": 0.21, "Si": 0.02, "Hf": 0.02, "Ti": 0.75, "Tb": 0.01}, "threshold_shift_V": -0.404, "largest_force_left_eV_per_angstrom": 1.323, "dopants": {"Tb": {"effective_coordination_number": 5.48, "oxygen_bond_angstrom": 2.308, "share_of_its_oxygens_on_Si": 0.45, "share_of_its_oxygens_on_Hf": 0.48}, "Ti": {"effective_coordination_number": 4.51, "oxygen_bond_angstrom": 1.875, "share_of_its_oxygens_on_Si": 0.4, "share_of_its_oxygens_on_Hf": 0.3}}, "Si_O_Si_bridges": 42, "oxygens_on_one_Si": 12, "O_O_bonds": 0}, "structure_from_the_learned_potentials": {"cell_angstrom": [10.5, 10.5, 29.0], "elements": "O O Si O O O O O O O Si O O O Si Si O O Si Si O O Si Si O O Si O Si Si O Si Si Si Si Si O Si Si O Si O Si O O O O O Si O O O O O O Si O O O O O O O Si O O Si O O O O O Hf O O Hf O O O O O Hf Hf Hf O Hf O O O O Hf O O O Hf O O Hf Hf O O O O O O O Hf O O O Hf Hf Hf O O O O O O O O Hf O O O Hf Hf Hf O Hf O Hf O O Hf O O O O Hf Hf Hf O O O Ti Tb O O O O Ti O O O Tb O O Tb Tb O Tb Tb O O", "tags": "010111010010110100001001011111000111000000000101000011110111110111111000211212212211112222212211112211211212211121122121221121121222211211221221111111111111111111111", "positions_angstrom": [[8.918, 8.432, 8.267], [3.396, 2.762, 12.112], [9.775, 1.052, 7.033], [7.203, 9.532, 9.9], [9.398, 8.769, 10.98], [5.219, 0.639, 10.886], [4.837, 8.443, 7.865], [10.325, 8.278, 15.475], [6.283, 1.078, 8.48], [0.777, 1.049, 6.446], [5.344, 7.962, 13.285], [5.702, 6.305, 5.436], [0.686, 0.13, 10.75], [5.057, 6.693, 9.888], [7.134, 6.383, 6.308], [10.147, 9.954, 11.782], [3.78, 4.45, 5.181], [2.109, 9.531, 5.321], [1.842, 8.138, 6.162], [5.511, 2.351, 7.835], [2.124, 3.253, 15.372], [2.535, 3.349, 7.135], [4.111, 5.93, 5.832], [8.218, 5.127, 10.11], [6.579, 3.515, 7.612], [9.172, 0.642, 12.327], [0.513, 1.402, 9.79], [4.214, 5.045, 11.687], [9.158, 1.801, 13.45], [8.378, 8.372, 9.784], [4.159, 5.885, 7.456], [8.142, 3.76, 7.334], [2.794, 3.078, 8.704], [10.488, 3.871, 11.737], [2.884, 4.127, 11.429], [0.103, 6.982, 16.343], [8.94, 2.442, 6.733], [2.239, 0.499, 6.019], [9.228, 8.556, 6.676], [8.087, 7.658, 5.907], [5.133, 6.892, 8.299], [8.111, 5.044, 6.309], [3.501, 2.99, 5.87], [4.367, 2.756, 8.904], [4.866, 2.257, 6.36], [0.083, 2.689, 10.656], [2.849, 6.98, 5.513], [6.707, 4.75, 10.778], [3.508, 9.333, 8.194], [3.264, 0.193, 7.3], [6.653, 6.576, 7.851], [2.259, 8.384, 7.731], [8.089, 6.762, 9.999], [1.666, 6.522, 16.411], [1.431, 4.562, 12.059], [4.082, 9.985, 11.282], [0.204, 7.961, 6.219], [2.54, 4.216, 9.818], [7.358, 1.772, 10.765], [5.031, 8.868, 11.961], [3.054, 0.038, 12.343], [9.981, 3.21, 13.143], [8.663, 4.085, 8.845], [6.643, 0.579, 9.995], [3.495, 9.578, 9.793], [9.372, 4.91, 11.221], [5.524, 5.869, 11.202], [1.914, 1.786, 9.104], [9.574, 5.768, 16.087], [9.102, 10.183, 6.424], [2.8, 1.732, 5.088], [9.939, 0.973, 8.653], [10.297, 7.935, 23.485], [3.064, 10.206, 18.255], [5.13, 1.678, 14.105], [6.797, 2.687, 23.488], [1.65, 5.049, 20.278], [1.55, 3.98, 23.86], [3.297, 1.212, 22.098], [4.971, 10.354, 20.127], [10.296, 9.186, 21.902], [3.297, 2.686, 23.486], [4.809, 0.902, 18.162], [10.207, 8.969, 19.778], [8.58, 10.305, 20.29], [6.772, 9.138, 16.227], [8.547, 1.541, 23.912], [3.297, 6.463, 22.1], [6.798, 6.462, 22.1], [8.546, 9.23, 23.86], [8.548, 5.35, 22.387], [8.517, 7.831, 19.796], [10.298, 6.464, 22.096], [1.546, 1.539, 23.91], [1.51, 1.039, 18.658], [3.129, 2.228, 18.187], [0.04, 2.27, 17.818], [10.212, 3.583, 19.75], [3.297, 7.936, 23.487], [5.047, 1.54, 23.911], [1.523, 10.323, 20.293], [10.42, 7.461, 17.965], [10.297, 1.213, 22.099], [5.352, 2.302, 16.772], [8.594, 4.972, 20.233], [5.048, 6.79, 23.912], [5.086, 6.383, 18.443], [6.796, 9.185, 21.903], [10.296, 3.937, 21.905], [6.444, 8.53, 14.367], [6.885, 9.129, 19.742], [8.681, 1.107, 17.706], [6.798, 7.935, 23.487], [1.458, 7.808, 20.013], [0.049, 4.841, 18.262], [5.043, 3.98, 23.86], [8.544, 3.982, 23.862], [5.202, 7.866, 19.872], [6.797, 1.213, 22.1], [4.998, 5.044, 20.256], [8.55, 6.789, 23.912], [5.047, 0.099, 22.387], [4.659, 6.37, 16.505], [1.455, 2.514, 20.064], [3.297, 3.936, 21.902], [3.336, 3.593, 19.795], [6.769, 3.738, 19.818], [1.546, 0.1, 22.384], [3.337, 4.94, 18.275], [5.047, 5.35, 22.387], [5.046, 9.23, 23.86], [8.546, 0.101, 22.387], [6.797, 3.935, 21.904], [3.269, 7.542, 18.315], [3.32, 8.928, 19.828], [1.545, 9.23, 23.858], [8.406, 10.247, 16.172], [8.403, 2.55, 19.337], [3.297, 9.184, 21.903], [10.297, 2.686, 23.488], [1.64, 6.289, 18.666], [1.546, 5.35, 22.387], [1.546, 6.79, 23.912], [6.856, 0.133, 18.257], [0.353, 9.439, 13.135], [0.224, 9.949, 14.867], [10.483, 3.568, 16.012], [6.033, 6.674, 12.489], [7.625, 2.238, 13.682], [3.981, 7.701, 14.08], [1.922, 10.192, 15.317], [6.48, 2.576, 15.294], [6.655, 5.012, 18.272], [6.837, 7.805, 17.787], [5.825, 4.118, 14.922], [5.842, 2.511, 12.154], [10.331, 10.308, 18.237], [8.226, 2.571, 16.378], [2.99, 1.436, 13.942], [8.534, 6.185, 18.307], [10.113, 1.3, 14.701], [3.954, 4.204, 16.189], [3.358, 8.194, 16.011], [4.97, 9.857, 16.573], [5.192, 2.51, 19.609]]}, "structure_after_r2SCAN": {"cell_angstrom": [10.5, 10.5, 29.0], "elements": "O O Si O O O O O O O Si O O O Si Si O O Si Si O O Si Si O O Si O Si Si O Si Si Si Si Si O Si Si O Si O Si O O O O O Si O O O O O O Si O O O O O O O Si O O Si O O O O O Hf O O Hf O O O O O Hf Hf Hf O Hf O O O O Hf O O O Hf O O Hf Hf O O O O O O O Hf O O O Hf Hf Hf O O O O O O O O Hf O O O Hf Hf Hf O Hf O Hf O O Hf O O O O Hf Hf Hf O O O Ti Tb O O O O Ti O O O Tb O O Tb Tb O Tb Tb O O", "tags": "010111010010110100001001011111000111000000000101000011110111110111111000211212212211112222212211112211211212211121122121221121121222211211221221111111111111111111111", "positions_angstrom": [[8.918, 8.432, 8.267], [3.223, 2.552, 12.094], [9.775, 1.052, 7.033], [7.239, 9.513, 9.914], [9.479, 8.679, 10.93], [5.189, 0.55, 10.84], [4.837, 8.443, 7.865], [10.995, 7.869, 15.184], [6.283, 1.078, 8.48], [0.777, 1.049, 6.446], [5.335, 7.79, 13.089], [5.702, 6.305, 5.436], [0.74, 0.092, 10.727], [4.973, 6.581, 9.859], [7.134, 6.383, 6.308], [10.185, 9.889, 11.727], [3.78, 4.45, 5.181], [2.109, 9.531, 5.321], [1.842, 8.138, 6.162], [5.511, 2.351, 7.835], [2.06, 2.898, 14.992], [2.535, 3.349, 7.135], [4.111, 5.93, 5.832], [8.225, 5.099, 10.101], [6.579, 3.515, 7.612], [9.141, 0.56, 12.14], [0.537, 1.369, 9.774], [4.272, 4.714, 11.601], [9.074, 1.651, 13.311], [8.394, 8.339, 9.781], [4.159, 5.885, 7.456], [8.142, 3.76, 7.334], [2.794, 3.078, 8.704], [10.46, 3.805, 11.742], [2.815, 3.954, 11.424], [0.286, 6.514, 15.923], [8.94, 2.442, 6.733], [2.239, 0.499, 6.019], [9.228, 8.556, 6.676], [8.087, 7.658, 5.907], [5.133, 6.892, 8.299], [8.111, 5.044, 6.309], [3.501, 2.99, 5.87], [4.367, 2.756, 8.904], [4.866, 2.257, 6.36], [0.087, 2.655, 10.634], [2.849, 6.98, 5.513], [6.708, 4.659, 10.642], [3.508, 9.333, 8.194], [3.264, 0.193, 7.3], [6.653, 6.576, 7.851], [2.259, 8.384, 7.731], [8.092, 6.733, 9.999], [1.735, 5.77, 16.05], [1.405, 4.49, 12.082], [4.098, 9.86, 11.227], [0.204, 7.961, 6.219], [2.471, 4.178, 9.826], [7.306, 1.767, 10.741], [5.075, 8.711, 11.783], [3.012, -0.257, 12.291], [9.95, 3.068, 13.116], [8.663, 4.085, 8.845], [6.634, 0.546, 9.987], [3.447, 9.528, 9.771], [9.346, 4.858, 11.248], [5.484, 5.677, 11.09], [1.931, 1.764, 9.085], [9.641, 5.451, 15.6], [9.102, 10.183, 6.424], [2.8, 1.732, 5.088], [9.939, 0.973, 8.653], [10.292, 7.289, 23.038], [3.058, 9.533, 17.758], [5.171, 1.177, 13.823], [6.791, 2.041, 23.041], [1.626, 4.374, 19.837], [1.544, 3.334, 23.412], [3.292, 0.566, 21.651], [4.956, 9.758, 19.664], [10.29, 8.54, 21.455], [3.292, 2.04, 23.038], [4.771, 0.356, 17.727], [10.238, 8.358, 19.343], [8.557, 9.695, 19.844], [6.825, 8.715, 15.93], [8.542, 0.895, 23.465], [3.292, 5.817, 21.653], [6.793, 5.816, 21.652], [8.54, 8.584, 23.413], [8.542, 4.704, 21.94], [8.543, 7.226, 19.34], [10.292, 5.818, 21.649], [1.54, 0.893, 23.463], [1.466, 0.408, 18.092], [3.107, 1.571, 17.848], [-0.047, 1.744, 17.408], [10.222, 2.981, 19.311], [3.292, 7.29, 23.04], [5.041, 0.894, 23.464], [1.546, 9.704, 19.803], [10.532, 6.929, 17.542], [10.291, 0.567, 21.652], [5.047, 1.905, 16.378], [8.575, 4.392, 19.77], [5.042, 6.144, 23.465], [5.1, 5.837, 18.051], [6.791, 8.539, 21.456], [10.291, 3.291, 21.458], [6.538, 8.287, 14.06], [6.898, 8.519, 19.308], [8.645, 0.611, 17.42], [6.793, 7.289, 23.04], [1.437, 7.159, 19.663], [0.001, 4.294, 17.82], [5.037, 3.335, 23.413], [8.538, 3.336, 23.415], [5.212, 7.27, 19.476], [6.792, 0.567, 21.653], [5.017, 4.443, 19.824], [8.544, 6.143, 23.465], [5.042, -0.546, 21.94], [4.643, 6.085, 16.127], [1.409, 1.872, 19.578], [3.291, 3.29, 21.455], [3.331, 2.954, 19.348], [6.767, 3.195, 19.367], [1.54, -0.546, 21.937], [3.365, 4.354, 17.862], [5.041, 4.704, 21.94], [5.041, 8.584, 23.413], [8.54, -0.545, 21.94], [6.791, 3.289, 21.457], [3.237, 6.927, 17.982], [3.285, 8.348, 19.409], [1.54, 8.584, 23.411], [8.668, 9.586, 15.809], [8.4, 1.935, 19.037], [3.292, 8.538, 21.455], [10.292, 2.04, 23.041], [1.64, 5.665, 18.297], [1.541, 4.704, 21.94], [1.54, 6.144, 23.465], [6.862, -0.453, 17.79], [0.301, 9.414, 13.141], [0.062, 9.689, 14.93], [10.556, 3.184, 15.61], [5.969, 6.452, 12.386], [7.564, 2.122, 13.506], [3.967, 7.542, 13.866], [1.625, 10.307, 15.546], [6.245, 2.149, 15.015], [6.653, 4.476, 17.802], [6.842, 7.296, 17.386], [5.586, 3.688, 14.415], [5.742, 2.505, 12.08], [10.298, 9.703, 17.818], [7.825, 1.905, 16.214], [2.977, 1.08, 13.91], [8.552, 5.645, 17.803], [9.926, 1.087, 14.591], [3.778, 4.091, 15.643], [3.23, 7.884, 15.797], [4.985, 9.443, 16.138], [5.221, 1.928, 19.159]]}, "notes_on_the_results": {"known_limit": "Where our DFT code holds a lanthanide's 4f shell in the core, it uses pslibrary's PAW files with an added f projector. That projector was set by agreement with VASP, so a repeat in VASP isn't wholly independent. "}, "run_times": ["melt and quench of 2 cells with the learned potential PET-MAD, 64 runs (165 atoms): 2,053 to 5,616 s each on 4 vCPUs (AMD EPYC, Intel Xeon).", "r²SCAN relaxation in our DFT code, 128 runs (165 atoms): 130 to 933 s each on 16 vCPUs (AMD EPYC, Intel Xeon).", "HSE06 single point in our DFT code, 4 runs (165 atoms): 661 to 766 s each on 16 vCPUs (AMD EPYC)."]}